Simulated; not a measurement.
{"formula": "V6IrSb", "space_group": "Pm-3", "property": "Bader charges", "method": {"name": "r²SCAN, with Bader's analysis of the density", "program": "our DFT code", "known_error": "In our tests on over 100 crystals, our DFT code's and VASP's mean charges of an element differed by 0.01 e in the median, and by about 0.3 e at most, in perchlorates, where our DFT code's match a calculation with all the electrons."}, "notes": ["A Bader charge is not an oxidation state: in a salt it's usually smaller, and in an alloy it also counts how the atoms share the space.", "Our own script averages the atoms' charges, and gives any maximum of the density on a bond between two like atoms of a non-metal or metalloid to those atoms.", "Electrons between the atoms, as in an electride, count as an atom's unless the density has a maximum there.", "The values leave out spin–orbit coupling."], "values": {"mean_charges_e": {"V": 0.63, "Ir": -2.39, "Sb": -1.4}, "mean_basin_volumes_Å3": {"V": 11.3, "Ir": 23.1, "Sb": 22.3}}, "structure": {"cell": {"a": 4.839}, "sites": [["V", "6f", 0.2403, 0, 0.5], ["Ir", "1a", 0, 0, 0], ["Sb", "1b", 0.5, 0.5, 0.5]], "relaxed_in": "r²SCAN", "starting_structure": "a calculated one from the Open Quantum Materials Database"}, "ground_state": {"method": "r²SCAN", "program": "our DFT code", "energy_above_hull_meV_per_atom": 83, "magnetic_order": "none"}, "run_times": {"this_property": ["Our DFT code, r²SCAN single point with Bader charges (8 atoms, 864 k-points): 23 s on 4 vCPUs (Intel Xeon)."]}}